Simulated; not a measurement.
{"material": "amorphous SiO₂/largely crystalline HfO₂ with an oxide layer of 75% Ca and 25% Ra", "family": "dipole layers between amorphous silica and largely crystalline hafnia", "design": {"dopant": "Ca", "codopant": "Ra", "share": 25}, "added_cations_1e14_per_cm2": {"Ca": 5.44, "Ra": 1.81}, "method": "Learned potentials made this structure. NEP89 quenched the two films, and PET-MAD relaxed them, and then, with every mass set to 25 u, melted the middle of the stack at 5000 K, held it at 3200 K for 4.5 ps, cooled it to 1400 K in 9 ps and then to 100 K, and relaxed it. r²SCAN at 500 eV (PAW, Γ point, dipole correction) then relaxed it for up to 12 steps, towards 0.12 eV/Å. Atoms tagged 0 stayed where the potentials put them, and those tagged 2 moved as one body. The undoped stacks' and crystalline oxides' values were calculated beforehand in the DFT code, with the same PAW files. A threshold shift is the vacuum step of a blank, which is the same stack with a layer of HfO₂, less this stack's.", "check_against_measurements": "This method missed its check: for six elements, differences between mean shifts were 0.32 V off, where 0.25 was allowed and predicting no change gives 0.44. That supports a large change's direction, and not its size. The other quantities are unchecked. No measured shift was compared for Ca. No measured shift was compared for Ra.", "limits": "There is no silicon channel, gate metal or fixed charge, and the layer was put at the interface by hand. The potentials have no explicit long-range electrostatics. PET-MAD's energies favour large dipoles more than r²SCAN's do, so it probably exaggerates differences between layers. The slab's free faces can set its gap. The melt's height is fixed by an assumed volume for each oxide, which the added thickness mostly repeats.", "note": "This is one small glass. Its step scatters from glass to glass by 0.6 to 1.2 V, depending on the layer, so only the mean of many is a prediction. A state's shares are as the DFT code divides it among the atoms, and another division would give other shares.", "zero_of_the_shifts": "The blank only adds HfO₂ to HfO₂, which should shift nothing, yet its vacuum step lies 0.26 ± 0.05 V from that of the stack with no layer, for an unknown cause. So the zero of these shifts is unsure by about that much, and those from the blank were mostly more negative than the measured ones.", "threshold_shift_of_all_cells_V": {"mean": -1.107, "standard_error": 0.083, "cells": 127, "mean_from_the_stack_with_no_layer": -0.846}, "r2SCAN": {"vacuum_step_hafnia_less_silica_eV": 0.384, "slab_gap_eV": 3.368, "highest_filled_state_shares": {"O": 0.95, "Si": 0.0, "Hf": 0.05, "Ca": 0.0, "Ra": 0.0}, "lowest_empty_state_shares": {"O": 0.69, "Si": 0.28, "Hf": 0.0, "Ca": 0.02, "Ra": 0.0}, "threshold_shift_V": -1.908, "largest_force_left_eV_per_angstrom": 0.714, "dopants": {"Ca": {"effective_coordination_number": 4.66, "oxygen_bond_angstrom": 2.341, "share_of_its_oxygens_on_Si": 0.52, "share_of_its_oxygens_on_Hf": 0.61}, "Ra": {"effective_coordination_number": 6.6, "oxygen_bond_angstrom": 2.815, "share_of_its_oxygens_on_Si": 0.33, "share_of_its_oxygens_on_Hf": 0.8}}, "Si_O_Si_bridges": 43, "oxygens_on_one_Si": 10, "O_O_bonds": 0}, "structure_from_the_learned_potentials": {"cell_angstrom": [10.5, 10.5, 29.0], "elements": "O Si Si O O O Si O O O O Si O Si Si O Si Si O O O Si Si O O O O O O O O O Si O O O Si Si O O O Si O O O O Si O Si O Si O O O O Si O O Si Si O O Si Si O O Si O Si O O O Hf O O Hf O O Hf O O O Hf Hf Hf O O Hf O O Hf O O Hf O O O Hf O O O O O O Hf Hf O O O O O O O O O O O Hf Hf O O O O O O Hf Hf O O Hf O O Hf Hf Hf O O O O Hf O Hf Hf Hf Ca O Ca Ca Ca O O O Ca Ra O Ra Ca O O O", "tags": "1101111001111010111110111011011110010100000000110000011001111100100100001221221122211221221112221111111221112112122212211121221222112222211112211111111111111111", "positions_angstrom": [[1.563, 2.571, 9.662], [2.027, 8.413, 9.446], [0.545, 3.571, 8.925], [0.733, 2.596, 12.227], [0.224, 4.683, 10.045], [9.073, 1.575, 13.12], [7.269, 2.653, 10.763], [4.433, 6.752, 5.338], [5.133, 9.379, 5.834], [8.217, 5.723, 14.39], [4.86, 5.589, 9.599], [9.304, 4.969, 10.717], [0.747, 0.172, 13.297], [8.955, 9.348, 6.975], [7.465, 8.862, 11.376], [5.259, 4.156, 5.394], [3.671, 5.953, 14.931], [8.744, 6.689, 13.201], [2.557, 6.262, 13.755], [6.354, 9.206, 10.185], [9.399, 5.549, 12.181], [8.358, 6.497, 8.228], [3.563, 10.325, 11.176], [3.198, 9.408, 9.865], [7.148, 1.341, 9.79], [4.256, 7.725, 7.776], [8.66, 6.171, 9.794], [5.084, 5.814, 14.111], [6.817, 6.023, 8.152], [7.524, 7.491, 12.261], [3.328, 4.544, 15.681], [4.828, 0.693, 10.615], [5.952, 0.202, 9.576], [9.848, 2.943, 7.951], [9.446, 10.3, 8.189], [3.651, 9.374, 12.449], [4.066, 5.213, 5.772], [2.074, 2.55, 11.223], [5.896, 3.523, 7.804], [5.955, 1.586, 5.879], [10.474, 4.151, 5.662], [6.244, 3.152, 6.259], [1.408, 8.662, 8.012], [2.59, 8.597, 5.771], [10.284, 9.016, 6.049], [8.441, 7.936, 7.549], [7.542, 1.01, 13.162], [10.081, 0.672, 10.796], [6.064, 0.06, 6.493], [7.864, 3.404, 6.072], [1.165, 8.214, 6.479], [2.559, 4.74, 5.325], [1.379, 4.453, 7.828], [8.781, 8.952, 10.466], [6.402, 3.929, 10.248], [1.242, 4.994, 6.276], [0.971, 6.608, 6.308], [2.612, 6.854, 9.528], [10.45, 1.153, 12.335], [9.911, 9.877, 9.818], [3.034, 3.642, 11.856], [8.701, 3.429, 10.753], [9.262, 3.897, 6.736], [3.867, 6.323, 8.565], [2.496, 1.006, 11.409], [5.434, 0.229, 7.992], [4.122, 8.143, 6.177], [0.708, 8.89, 10.289], [6.134, 4.733, 8.866], [9.126, 5.378, 7.378], [7.634, 10.082, 6.336], [3.843, 5.244, 7.371], [5.536, 0.122, 19.496], [5.459, 7.792, 21.859], [5.458, 0.015, 21.665], [0.125, 2.317, 17.842], [8.958, 7.792, 21.857], [7.21, 5.306, 23.62], [1.162, 0.442, 15.405], [5.667, 1.357, 17.851], [8.961, 0.015, 21.666], [0.208, 2.865, 23.67], [8.958, 4.013, 23.247], [8.826, 5.298, 19.451], [7.277, 2.608, 18.141], [3.708, 5.306, 23.62], [8.957, 2.541, 21.857], [3.741, 7.458, 18.028], [3.708, 8.114, 23.672], [7.208, 2.864, 23.675], [9.001, 10.322, 19.561], [8.773, 9.098, 17.9], [7.023, 4.029, 19.527], [8.96, 9.262, 23.249], [0.209, 8.114, 23.672], [0.209, 0.056, 23.622], [9.789, 10.0, 15.512], [2.101, 5.053, 19.461], [0.146, 9.231, 19.787], [7.161, 0.905, 14.72], [7.208, 6.564, 20.058], [7.22, 9.295, 19.841], [6.955, 8.519, 16.247], [0.208, 5.306, 23.62], [1.959, 4.012, 23.247], [7.103, 7.915, 18.356], [3.731, 6.515, 19.992], [7.074, 3.635, 16.473], [7.208, 0.055, 23.622], [3.653, 0.815, 19.935], [8.686, 1.127, 17.705], [8.96, 5.266, 21.663], [3.985, 4.017, 19.138], [1.959, 0.015, 21.665], [5.459, 5.266, 21.664], [5.459, 2.541, 21.86], [7.246, 1.306, 19.997], [5.459, 4.012, 23.247], [7.208, 6.677, 22.146], [5.606, 6.37, 17.972], [8.462, 6.385, 17.822], [0.211, 5.895, 19.9], [1.959, 2.54, 21.857], [0.129, 2.508, 15.782], [3.709, 2.865, 23.673], [3.708, 1.426, 22.148], [5.437, 5.213, 19.617], [7.209, 8.114, 23.674], [1.958, 5.266, 21.664], [1.959, 9.262, 23.248], [0.11, 1.331, 19.853], [2.163, 6.196, 17.903], [0.208, 6.676, 22.146], [5.46, 9.262, 23.249], [0.207, 1.426, 22.147], [1.958, 7.792, 21.856], [3.708, 0.056, 23.623], [1.267, 0.625, 17.536], [2.846, 1.54, 15.239], [1.746, 10.367, 19.462], [2.546, 8.94, 18.396], [7.208, 1.426, 22.148], [3.708, 6.677, 22.146], [8.089, 10.183, 16.257], [1.435, 8.389, 13.18], [3.893, 7.202, 15.998], [3.627, 2.784, 17.214], [8.652, 3.463, 14.926], [4.158, 5.539, 12.079], [1.98, 9.191, 15.241], [7.331, 10.08, 12.456], [9.216, 3.63, 18.397], [2.083, 3.429, 14.219], [0.19, 7.547, 16.671], [6.816, 2.203, 12.273], [4.532, 9.721, 14.931], [6.577, 5.904, 15.868], [5.217, 8.952, 18.373], [1.609, 3.445, 18.371], [9.878, 7.694, 13.654]]}, "structure_after_r2SCAN": {"cell_angstrom": [10.5, 10.5, 29.0], "elements": "O Si Si O O O Si O O O O Si O Si Si O Si Si O O O Si Si O O O O O O O O O Si O O O Si Si O O O Si O O O O Si O Si O Si O O O O Si O O Si Si O O Si Si O O Si O Si O O O Hf O O Hf O O Hf O O O Hf Hf Hf O O Hf O O Hf O O Hf O O O Hf O O O O O O Hf Hf O O O O O O O O O O O Hf Hf O O O O O O Hf Hf O O Hf O O Hf Hf Hf O O O O Hf O Hf Hf Hf Ca O Ca Ca Ca O O O Ca Ra O Ra Ca O O O", "tags": "1101111001111010111110111011011110010100000000110000011001111100100100001221221122211221221112221111111221112112122212211121221222112222211112211111111111111111", "positions_angstrom": [[1.522, 2.504, 9.594], [1.971, 8.373, 9.468], [0.545, 3.571, 8.925], [0.613, 2.564, 12.115], [0.25, 4.686, 10.079], [8.935, 1.521, 12.926], [7.285, 2.664, 10.62], [4.433, 6.752, 5.338], [5.133, 9.379, 5.834], [7.861, 6.094, 14.367], [4.857, 5.59, 9.582], [9.285, 4.935, 10.698], [0.578, 0.156, 13.3], [8.955, 9.348, 6.975], [7.348, 8.89, 11.273], [5.259, 4.156, 5.394], [3.056, 6.132, 14.585], [8.54, 6.759, 13.064], [2.044, 6.17, 13.27], [6.253, 9.188, 10.078], [9.064, 5.37, 12.226], [8.358, 6.497, 8.228], [3.486, 10.295, 11.207], [3.142, 9.347, 9.911], [7.098, 1.33, 9.709], [4.256, 7.725, 7.776], [8.713, 6.179, 9.78], [4.524, 5.86, 13.904], [6.817, 6.023, 8.152], [7.374, 7.494, 12.074], [2.581, 4.916, 15.546], [4.753, 0.674, 10.61], [5.878, 0.206, 9.568], [9.848, 2.943, 7.951], [9.446, 10.3, 8.189], [3.556, 9.436, 12.53], [4.066, 5.213, 5.772], [1.992, 2.507, 11.175], [5.896, 3.523, 7.804], [5.955, 1.586, 5.879], [10.474, 4.151, 5.662], [6.244, 3.152, 6.259], [1.408, 8.662, 8.012], [2.59, 8.597, 5.771], [10.284, 9.016, 6.049], [8.441, 7.936, 7.549], [7.393, 1.074, 12.958], [10.071, 0.638, 10.713], [6.064, 0.06, 6.493], [7.864, 3.404, 6.072], [1.165, 8.214, 6.479], [2.559, 4.74, 5.325], [1.379, 4.453, 7.828], [8.679, 8.981, 10.391], [6.441, 3.975, 10.222], [1.242, 4.994, 6.276], [0.971, 6.608, 6.308], [2.593, 6.818, 9.51], [10.36, 1.111, 12.259], [9.874, 9.837, 9.789], [2.927, 3.646, 11.706], [8.741, 3.372, 10.553], [9.262, 3.897, 6.736], [3.867, 6.323, 8.565], [2.405, 0.971, 11.39], [5.434, 0.229, 7.992], [4.122, 8.143, 6.177], [0.611, 8.802, 10.245], [6.134, 4.733, 8.866], [9.126, 5.378, 7.378], [7.634, 10.082, 6.336], [3.843, 5.244, 7.371], [4.372, 0.86, 19.06], [4.271, 8.631, 21.451], [4.269, 0.854, 21.257], [-0.94, 3.007, 17.565], [7.77, 8.63, 21.449], [6.022, 6.145, 23.212], [0.517, 0.798, 15.424], [4.508, 2.111, 17.45], [7.773, 0.854, 21.258], [-0.98, 3.704, 23.262], [7.77, 4.852, 22.839], [7.612, 5.97, 19.08], [6.204, 3.251, 17.746], [2.519, 6.145, 23.212], [7.768, 3.38, 21.449], [2.594, 8.345, 17.25], [2.519, 8.953, 23.264], [6.02, 3.703, 23.267], [7.887, 10.983, 19.246], [7.81, 9.579, 17.704], [5.742, 4.807, 18.902], [7.772, 10.101, 22.841], [-0.979, 8.953, 23.264], [-0.979, 0.896, 23.214], [9.206, 10.27, 15.31], [0.977, 5.945, 19.038], [-0.978, 9.972, 19.574], [6.776, 1.292, 14.417], [6.019, 7.324, 19.643], [6.01, 10.045, 19.389], [6.148, 9.196, 15.83], [-0.981, 6.146, 23.212], [0.771, 4.851, 22.838], [5.932, 8.629, 17.922], [2.564, 7.319, 19.564], [6.258, 4.044, 15.964], [6.02, 0.894, 23.214], [2.531, 1.688, 19.53], [7.665, 1.686, 17.389], [7.772, 6.105, 21.254], [2.748, 4.784, 18.918], [0.771, 0.854, 21.257], [4.271, 6.105, 21.256], [4.271, 3.38, 21.452], [6.051, 2.06, 19.591], [4.271, 4.852, 22.839], [6.02, 7.516, 21.738], [4.398, 7.167, 17.492], [7.202, 6.953, 17.41], [-0.989, 6.659, 19.359], [0.771, 3.379, 21.449], [-0.827, 2.979, 15.518], [2.52, 3.704, 23.265], [2.52, 2.265, 21.74], [4.19, 6.058, 19.189], [6.021, 8.953, 23.266], [0.769, 6.105, 21.256], [0.77, 10.101, 22.84], [-1.055, 2.062, 19.5], [1.157, 6.962, 17.364], [-0.981, 7.515, 21.738], [4.271, 10.101, 22.841], [-0.981, 2.265, 21.739], [0.77, 8.631, 21.448], [2.52, 0.895, 23.215], [0.44, 1.42, 17.366], [1.98, 2.072, 15.06], [0.667, 11.04, 19.216], [1.645, 9.569, 18.526], [6.019, 2.265, 21.74], [2.52, 7.516, 21.738], [7.5, 10.642, 16.029], [1.444, 8.477, 13.562], [2.981, 7.624, 15.231], [2.448, 3.304, 17.204], [7.803, 3.735, 14.471], [3.775, 5.632, 11.851], [1.577, 9.681, 15.795], [7.162, 10.113, 12.338], [8.089, 4.251, 18.147], [1.257, 3.919, 14.019], [-1.062, 7.704, 16.29], [6.743, 2.314, 12.102], [4.051, 10.793, 14.908], [5.912, 6.291, 15.607], [4.162, 9.799, 17.669], [0.404, 4.323, 17.962], [9.759, 7.718, 13.397]]}, "run_times": ["melt and quench of 2 cells with the learned potential PET-MAD, 64 runs (160 atoms): 3,443 to 6,582 s each on 4 vCPUs (AMD EPYC, Intel Xeon).", "r²SCAN relaxation, 127 runs (160 atoms): 231 to 2,718 s each on 16 vCPUs (AMD EPYC, Intel Xeon).", "HSE06 single point, 4 runs (160 atoms): 812 to 946 s each on 16 vCPUs (Intel Xeon)."]}